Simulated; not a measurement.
{"formula": "RbMg4Mn6O15", "space_group": "Im-3m", "property": "optical response and colour of a metal", "method": {"name": "r²SCAN+U (U = 1.7 eV on Mn)", "program": "dft", "known_error": "In our tests on 21 metals, its reflectance near 633 nm missed the measured one by 4 percentage points in the median, but by 19 to 28 in copper, TiN and AuAl₂, and in an earlier test by 38 in VN."}, "notes": ["The spectrum is that of independent particles, without local fields or spin–orbit coupling. The free electrons' damping isn't calculated, but taken as 0.1 eV. The transitions between bands are smeared by 0.1 eV, and their lifetimes, which would smooth peaks and dips, are left out.", "A reflectance is a flat surface's at normal incidence, and the colour is that of its mirror reflection in daylight. They and ε are means over polarisations. The film is free-standing and has that mean ε, and the sunlight is AM1.5G. The sphere is far smaller than the wavelength, and a value for a range is a mean over photon energy.", "These are the figures of the magnetic order that is given, and can change much with that order. The plasma energy and colour can be far off if the moments are false.", "The lowest plasmon is taken as the first energy at which ε₁ rises through zero with an ε₂ under 2, or under 5 if that zero is sharp. The strongest peak of energy loss can lie far higher.", "The remaining notes are on the crystal's structure and ground state.", "r²SCAN+U can choose the wrong magnetic order, or give one to a crystal that really has none."], "caution": "The crystal's structure or ground state is in some doubt; see the notes after the results.", "structure": {"cell": {"a": 8.29}, "sites": [["Rb", "2a", 0, 0, 0], ["Mg", "8c", 0.25, 0.25, 0.25], ["Mn", "12d", 0.25, 0, 0.5], ["O", "6b", 0, 0.5, 0.5], ["O", "24h", 0, 0.2697, 0.2697]], "relaxed_in": "r²SCAN+U (U = 1.7 eV on Mn)", "starting_structure": "a calculated one from the Materials Cloud three-dimensional crystals database, as copied in the data set Massive Atomic Diversity"}, "values": {"unscreened_plasma_energy_of_free_electrons_eV": 2.41, "lowest_plasmon_eV": 1.33, "interband_onset_eV": null, "width_of_clear_window_above_plasmon_eV": 0.0, "reflectance_percent": {"450 nm": 16, "550 nm": 10, "633 nm": 7, "650 nm": 7}, "permittivity_at_633_nm": {"ε1": 2.8, "ε2": 0.8}, "interband_ε2": {"0.5 eV": 17, "0.75 eV": 4.2, "1 eV": 2.1, "1.25 eV": 1.4, "1.5 eV": 1.1, "2 eV": 0.72, "3 eV": 2.3, "5 eV": 7.1}, "colour_CIELAB": {"L*": 38, "a*": 0, "b*": -14, "C*": 14}, "sunlight_absorbed_by_an_opaque_piece_percent": 76, "daylight_through_a_10_nm_film_percent": 90, "absorption_of_a_small_sphere_in_water_um2_per_um3": {"400 to 700 nm": 5.4, "700 to 1350 nm": 19}, "mean_interband_ε2_from_800_to_2500_nm": 3.6}, "ground_state": {"method": "r²SCAN+U", "program": "dft", "energy_above_hull_meV_per_atom": 0, "magnetic_order": "ferromagnetic"}, "notes_on_the_results": {"notes": ["With the transitions between bands, the lowest plasmon lies at 1.33 eV, where the mean ε₁ rises through zero and ε₂, with the free electrons' part, is 1.6.", "Up to 8 eV, the mean ε₂ of the transitions between bands has local peaks of 23 at 0.4 eV, 2.4 at 3.0 eV, 7.2 at 5.0 eV and 3.5 at 6.5 eV. It is already over 1 at 0.3 eV, the lowest energy that is looked at, so no onset is given. But it falls under 1 higher up. Counting only energies below 5 eV, it stays there longest from 1.57 eV, and that stretch ends at 2.65 eV. It is over 1 at the plasmon, so no clear window, in which it would stay under 1, opens there.", "Between 0.5 and 5 eV, a small sphere of it in water absorbs with its most prominent peak at 1.05 eV, where its cross-section for each volume is 44 μm² per μm³ and ε is −3.0 + 2.4i. The sphere's plasmon needs ε₁ near −3.5 and a small ε₂.", "The remaining notes are on the crystal's structure and ground state.", "The crystal comes out as a metal with its U, which suits insulators: a U favours moments, and an order of charges or orbitals that would open a gap can be missed."]}, "run_times": {"this_property": ["r²SCAN+U single point with independent-particle optics (26 atoms, 6×6×6 k-mesh, 124 empty bands, spin-polarised): 36 min on 16 vCPUs (AMD EPYC)."]}}